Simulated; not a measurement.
{"formula": "BaAgGa2Sn", "space_group": "Imm2", "property": "electric field gradients and quadrupole couplings", "method": {"name": "r²SCAN", "program": "dft", "known_error": "In our tests on 74 crystals, 83 quadrupole couplings of various elements lay typically 10% from the measured ones, and within 25% four times in five, though small ones can be far off."}, "notes": ["The gradients are for atoms at rest. Vzz is the tensor's principal value of largest size. A coupling is the size of eQVzz/h, for the isotope's tabulated quadrupole moment Q (Stone, IAEA, INDC(NDS)-0833, 2021). A site's number counts its element's sites in the structure's order.", "Spin–orbit coupling is left out, which can move the gradients at and beside Sn. In our tests it moved some heavy elements' by next to nothing, and Bi's in Bi₂Se₃ by over half."], "caution": "Some of these results are doubtful; see the notes after them.", "values": {"sites": {"Ba": {"Vzz_1e21_V_per_m2": 4.1, "asymmetry": 0.47, "isotope": "137Ba", "quadrupole_coupling_size_MHz": 23.4, "highest_NQR_line_MHz": 12.1}, "Ag": {"Vzz_1e21_V_per_m2": -3.37, "asymmetry": 0.96}, "Ga1": {"Vzz_1e21_V_per_m2": -3.15, "asymmetry": 0.56, "Vzz_axis": "along c (towards a neighbouring Ag)", "isotope": "69Ga", "quadrupole_coupling_size_MHz": 13.0, "highest_NQR_line_MHz": 6.84}, "Ga2": {"Vzz_1e21_V_per_m2": -7.21, "asymmetry": 0.29, "Vzz_axis": "along c", "isotope": "69Ga", "quadrupole_coupling_size_MHz": 29.8, "highest_NQR_line_MHz": 15.1}, "Sn": {"Vzz_1e21_V_per_m2": -12.3, "asymmetry": 0.03}}}, "structure": {"cell": {"a": 4.565, "b": 4.763, "c": 11.442}, "sites": [["Ba", "2a", 0, 0, 0], ["Ag", "2a", 0, 0, 0.3786], ["Ga", "2a", 0, 0, 0.6089], ["Ga", "2b", 0, 0.5, 0.7455], ["Sn", "2b", 0, 0.5, 0.2498]], "relaxed_in": "r²SCAN", "starting_structure": "a calculated one from the Alexandria database"}, "ground_state": {"method": "r²SCAN", "program": "dft", "energy_above_hull_meV_per_atom": 43, "magnetic_order": "none"}, "notes_on_the_results": {"notes": ["By Löwdin's projections, Ga1's p orbital along the axis of Vzz holds 0.81 electrons, and the two across it 0.69 each on average; Ga2's p orbital along the axis of Vzz holds 0.81 electrons, and the two across it 0.61 each on average. These counts move charge from anions to cations, so they compare only between sites with like neighbours, and to about 0.03 electron. In our tests such counts followed large changes of a gradient, but not always those of about 10%.", "At Ba, Ag and Sn, a coarser mesh of k-points may change the gradient by up to a quarter, or by 0.04 × 10²¹ V/m² where it is small.", "Where the asymmetry is near 1, Vzz's sign and axis say little."]}, "run_times": {"this_property": ["r²SCAN single point with electric field gradients (5 atoms, 3,087 k-points): 26 s on 16 vCPUs (AMD EPYC).", "r²SCAN single point with electric field gradients (5 atoms, 1,600 k-points): 50 s on 4 vCPUs (AMD EPYC).", "r²SCAN single point (5 atoms, 864 k-points): 45 s on 4 vCPUs (AMD EPYC).", "Together these used 13 vCPU-minutes."]}}